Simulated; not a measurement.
{"formula": "CaLaMg2", "space_group": "P4/mmm", "property": "electric field gradients and quadrupole couplings", "method": {"name": "r²SCAN", "program": "dft", "known_error": "In our tests on 74 crystals, 83 quadrupole couplings of various elements lay typically 10% from the measured ones, and within 25% four times in five, though small ones can be far off."}, "notes": ["The gradients are for atoms at rest. Vzz is the tensor's principal value of largest size. A coupling is the size of eQVzz/h, for the isotope's tabulated quadrupole moment Q (Stone, IAEA, INDC(NDS)-0833, 2021)."], "caution": "Some of these results are doubtful; see the notes after them.", "values": {"sites": {"Ca": {"Vzz_1e21_V_per_m2": 1.15, "asymmetry": 0.0, "isotope": "43Ca", "quadrupole_coupling_size_MHz": 1.14, "highest_NQR_line_MHz": 0.244}, "La": {"Vzz_1e21_V_per_m2": -0.95, "asymmetry": 0.0, "Vzz_axis": "along c", "isotope": "139La", "quadrupole_coupling_size_MHz": 4.73, "highest_NQR_line_MHz": 1.01}, "Mg": {"Vzz_1e21_V_per_m2": 0.12, "asymmetry": 0.74, "isotope": "25Mg", "quadrupole_coupling_size_MHz": 0.559, "highest_NQR_line_MHz": 0.154}}}, "structure": {"cell": {"a": 5.654, "c": 3.955}, "sites": [["Ca", "1a", 0, 0, 0], ["La", "1c", 0.5, 0.5, 0], ["Mg", "2e", 0, 0.5, 0.5]], "relaxed_in": "r²SCAN", "starting_structure": "a calculated one from the Alexandria database"}, "ground_state": {"method": "r²SCAN", "program": "dft", "energy_above_hull_meV_per_atom": 17, "magnetic_order": "none"}, "notes_on_the_results": {"notes": ["At Ca and Mg, a coarser mesh of k-points may change the gradient by up to a quarter, or by 0.04 × 10²¹ V/m² where it is small.", "The remaining notes are on the crystal's structure and ground state.", "The crystal lies 17 meV per atom above another structure of this formula, one from the Materials Project in space group Fm-3m."]}, "run_times": {"this_property": ["r²SCAN single point with electric field gradients (4 atoms, 8,092 k-points): 15 s on 16 vCPUs (AMD EPYC).", "r²SCAN single point with electric field gradients (4 atoms, 3,146 k-points): 16 s on 4 vCPUs (Intel Xeon).", "Together these used 5.1 vCPU-minutes."]}}